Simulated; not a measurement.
{"formula": "LiEuLuS3", "space_group": "C2/m", "property": "plasma frequency and Fermi velocity", "method": {"name": "r²SCAN", "program": "The DFT code and BoltzTraP2 26.3.1", "known_error": "In our tests on 28 metals, its plasma frequencies missed the measured ones by 13% in the median and were mostly too high, most of all in the magnets Fe and FeSn, at 1.7 and 2.6 times the measured."}, "notes": ["BoltzTraP2 interpolated the bands from 842 irreducible k-points. The sums over the Fermi surface are at 300 K, without spin–orbit coupling. The plasma frequency is Drude's, unscreened. All electrons are taken to have one mean free path λ, which isn't calculated. Correlations that make electrons heavier are left out.", "r²SCAN puts europium's filled 4f states too high, so the real crystal may be a semiconductor, with no Fermi surface.", "These are the figures of the magnetic order that is given, and can change much with that order.", "The remaining notes are on the crystal's structure and ground state.", "r²SCAN can make the volume of a compound of divalent Eu 5% too small.", "r²SCAN can choose the wrong magnetic order in a metal."], "caution": "Some of these results are doubtful; see the notes after them.", "values": {"plasma_frequency_eV": 0.64, "rms_fermi_velocity_1e5_m_per_s": 1.23, "resistivity_times_mean_free_path_1e-16_ohm_m2": 267, "lowest_plasma_frequency_eV": 0.46, "highest_plasma_frequency_eV": 0.86, "resistivity_times_mean_free_path_along_best_axis_1e-16_ohm_m2": 154, "resistivity_times_mean_free_path_along_worst_axis_1e-16_ohm_m2": 578}, "structure": {"cell": {"a": 16.602, "b": 3.868, "c": 8.144, "beta": 104.18}, "sites": [["Li", "4i", 0.0025, 0, 0.6991], ["Eu", "4i", 0.3648, 0, 0.934], ["Lu", "4i", 0.3342, 0, 0.4127], ["S", "2a", 0, 0, 0], ["S", "2d", 0, 0.5, 0.5], ["S", "4i", 0.1681, 0, 0.3582], ["S", "4i", 0.1749, 0, 0.8149]], "relaxed_in": "r²SCAN", "starting_structure": "a calculated one from the Open Quantum Materials Database"}, "ground_state": {"method": "r²SCAN", "program": "dft", "energy_above_hull_meV_per_atom": 11, "magnetic_order": "antiferromagnetic", "kind_of_order_is_decided_in_this_method": false}, "notes_on_the_results": {"notes": ["The plasma frequency is 0.86 eV along b, 0.54 at 7° from [10−1] and 0.46 at 30° from the normal to the ab plane, with a root mean square of 0.64. On their own k-mesh, these sums have 0.22 states per eV and atom at the Fermi level.", "The resistivity times λ is 154 × 10⁻¹⁶ Ω m² along b, 333 at 9° from a and 578 at 9° from the normal to the ab plane, with a harmonic mean of 267.", "In this method it has few carriers, whose number rests on a slight overlap of the bands, so these figures are only rough.", "The remaining notes are on the crystal's structure and ground state.", "The magnetic order is undecided, since the lowest states are too close to rank with confidence.", "r²SCAN puts europium's filled 4f states too high, which often closes a gap. In that functional the crystal's electrons nearly fill whole bands, so the real one may well be a semiconductor."]}, "run_times": {"this_property": ["r²SCAN single point with band energies, 8 runs (24 atoms, 196 k-points, spin-polarised): from 70 s (bands at 43 k-points) to 7.6 min (bands at 320 k-points) on 16 vCPUs, summing to 30 min.", "BoltzTraP2, band interpolation and Boltzmann transport, 4 runs (24 atoms, 32 bands): from 5 s (43 irreducible k-points) to 15 s (842 irreducible k-points) on 4 vCPUs (AMD EPYC), summing to 35 s.", "Together these used 7.9 vCPU-hours."]}}